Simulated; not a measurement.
{"material": "amorphous SiO₂/largely crystalline HfO₂ with an oxide layer of 50% Rb and 50% Sr, at 10.9×10¹⁴ cations/cm²", "family": "thinner and thicker dipole layers between amorphous silica and largely crystalline hafnia", "design": {"dopant": "Rb", "codopant": "Sr", "share": 50, "cations": 12}, "added_cations_1e14_per_cm2": {"Rb": 5.44, "Sr": 5.44}, "method": "Learned potentials made this structure. NEP89 quenched the two films, and PET-MAD relaxed them, and then, with every mass set to 25 u, melted the middle of the stack at 5000 K, held it at 3200 K for 4.5 ps, cooled it to 1400 K in 9 ps and then to 100 K, and relaxed it. r²SCAN at 500 eV (PAW, Γ point, dipole correction) then relaxed it for up to 12 steps, towards 0.12 eV/Å. Atoms tagged 0 stayed where the potentials put them, and those tagged 2 moved as one body. The undoped stacks' and crystalline oxides' values were calculated beforehand in the DFT code, with the same PAW files. A threshold shift is the vacuum step of a blank, which is the same stack with a layer of HfO₂, less this stack's. The blank's layer has as many cations as this one. What HSE06 adds to the blank is taken from a blank with eight. No cell was tested for whether bonds still join the silica to the hafnia.", "check_against_measurements": "At this dose the method failed its check. With La, Al and Y, mean shifts from the blank were 0.37 V off, where predicting no shift gives 0.29, though the three came out in the measured order. From the stack with no layer, which wasn't the check's zero, they were 0.20 V off. The measured values were interpolated or scaled from other doses, and the other elements and quantities are unchecked at this one. No measured shift was compared for Rb. Measured with Sr alone, in other stacks: the most negative of five caps of unknown dose (Kirsch et al., Applied Physics Letters, 2008), whose shifts were 0.25 to 0.6 V in size (Sivasubramani et al., VLSI Symposium 2007).", "limits": "There is no silicon channel, gate metal or fixed charge, and the layer was put at the interface by hand. The potentials have no explicit long-range electrostatics. PET-MAD's energies favour large dipoles more than r²SCAN's do, so it probably exaggerates differences between layers. The slab's free faces can set its gap. The melt's height is fixed by an assumed volume for each oxide, which the added thickness mostly repeats.", "note": "This is one small glass. Its step scatters from glass to glass by 0.6 to 1.2 V, depending on the layer, so only the mean of many is a prediction. A state's shares are as the DFT code divides it among the atoms, and another division would give other shares.", "zero_of_the_shifts": "The blank only adds HfO₂ to HfO₂, which should shift nothing, yet its vacuum step lies 0.41 ± 0.05 V from that of the stack with no layer, for an unknown cause. So the zero of these shifts is unsure by about that much, and those from the blank were mostly more negative than the measured ones.", "threshold_shift_of_all_cells_V": {"mean": -2.36, "standard_error": 0.113, "cells": 120, "mean_from_the_stack_with_no_layer": -1.944}, "r2SCAN": {"vacuum_step_hafnia_less_silica_eV": 0.788, "slab_gap_eV": 3.159, "highest_filled_state_shares": {"O": 0.95, "Si": 0.01, "Hf": 0.04, "Rb": 0.0, "Sr": 0.0}, "lowest_empty_state_shares": {"O": 0.67, "Si": 0.2, "Hf": 0.0, "Rb": 0.08, "Sr": 0.05}, "threshold_shift_V": -2.474, "largest_force_left_eV_per_angstrom": 0.079, "dopants": {"Rb": {"effective_coordination_number": 5.49, "oxygen_bond_angstrom": 2.883, "share_of_its_oxygens_on_Si": 0.82, "share_of_its_oxygens_on_Hf": 0.25}, "Sr": {"effective_coordination_number": 4.88, "oxygen_bond_angstrom": 2.509, "share_of_its_oxygens_on_Si": 0.58, "share_of_its_oxygens_on_Hf": 0.54}}, "Si_O_Si_bridges": 40, "oxygens_on_one_Si": 16, "O_O_bonds": 0}, "structure_from_the_learned_potentials": {"cell_angstrom": [10.5, 10.5, 31.0], "elements": "O O O O O Si O Si O O O O Si O Si O Si O Si O O O O Si O Si Si Si O Si O O O Si O Si Si O Si Si O O Si O O Si O Si O O O O O O O Si Si O O O O Si O O O O O O Si O O Si O Hf O O O O Hf Hf O O Hf O O Hf O O Hf O Hf O O O O O Hf O Hf O O O O O O O Hf O O O Hf Hf Hf O O Hf O Hf Hf O O O Hf Hf Hf O O O O O O Hf Hf Hf O O Hf O O O O O O Hf Rb O Sr O Rb O O O O O Sr Rb Sr Rb O Rb Rb O Sr Sr Sr", "tags": "000101110101011001100000000101101110000000101101110011000101111110111101122221211211221121212222121122221221211221121212221111222112111211111212111111111111111111111", "positions_angstrom": [[1.98, 3.914, 8.087], [7.871, 2.614, 8.204], [5.545, 5.747, 6.709], [5.392, 8.066, 10.596], [4.013, 0.08, 6.128], [7.838, 9.611, 15.134], [3.635, 6.229, 9.813], [10.184, 4.268, 11.417], [9.98, 6.447, 5.327], [8.805, 8.878, 11.323], [4.756, 4.007, 8.476], [3.138, 2.505, 12.898], [0.583, 4.335, 8.816], [7.082, 9.893, 9.638], [3.781, 7.598, 10.763], [0.914, 9.46, 9.066], [7.845, 2.907, 6.59], [9.71, 5.362, 12.438], [2.213, 10.301, 9.671], [8.814, 4.104, 6.068], [8.344, 1.584, 5.754], [6.611, 7.559, 8.386], [1.002, 4.284, 5.673], [5.262, 9.753, 6.745], [1.362, 9.98, 6.552], [8.335, 0.04, 6.276], [10.143, 5.045, 6.167], [1.982, 0.038, 18.884], [5.351, 8.254, 6.121], [7.091, 0.808, 13.568], [1.951, 9.043, 18.182], [2.798, 0.661, 8.38], [6.345, 10.051, 14.451], [7.604, 6.546, 14.924], [8.566, 0.346, 14.26], [9.176, 7.733, 5.965], [5.084, 4.227, 6.907], [10.095, 8.07, 7.262], [2.203, 3.553, 6.499], [0.196, 9.522, 7.617], [6.27, 3.27, 6.339], [4.989, 9.603, 8.332], [2.299, 2.532, 11.55], [9.394, 0.018, 7.532], [8.873, 1.044, 10.239], [4.229, 4.667, 9.96], [2.123, 1.965, 6.194], [5.187, 5.941, 16.694], [8.178, 8.112, 14.595], [5.464, 4.687, 10.987], [6.756, 10.362, 6.616], [8.835, 9.25, 5.348], [5.53, 4.346, 16.702], [8.741, 5.658, 15.507], [10.26, 2.956, 8.989], [2.582, 0.539, 6.781], [6.294, 7.138, 6.838], [3.045, 9.011, 10.243], [7.734, 7.048, 6.157], [6.415, 2.19, 13.829], [8.729, 3.647, 10.747], [8.113, 10.21, 10.878], [7.112, 0.403, 11.994], [3.438, 7.341, 12.274], [0.74, 3.072, 11.831], [10.331, 5.324, 7.77], [3.094, 3.566, 10.497], [0.537, 5.069, 10.235], [8.847, 2.496, 9.547], [2.13, 0.991, 10.809], [3.7, 4.014, 6.09], [6.019, 8.771, 9.278], [1.816, 6.211, 18.027], [1.792, 7.414, 24.146], [5.29, 0.731, 25.673], [0.042, 1.045, 23.847], [5.288, 3.538, 25.611], [1.775, 7.731, 21.92], [8.793, 2.164, 24.14], [7.014, 3.711, 21.508], [8.829, 10.083, 21.496], [1.79, 0.732, 25.668], [3.688, 3.788, 21.58], [8.729, 2.454, 22.014], [5.293, 8.792, 25.619], [5.293, 7.416, 24.15], [4.915, 6.544, 18.171], [8.762, 7.636, 22.082], [3.543, 10.08, 25.245], [4.166, 3.07, 19.641], [0.043, 10.082, 25.243], [4.136, 8.96, 16.249], [3.541, 1.046, 23.853], [8.792, 5.979, 25.67], [5.287, 5.978, 25.673], [7.046, 8.824, 23.668], [10.331, 3.657, 21.428], [0.041, 6.298, 23.851], [5.761, 3.377, 18.473], [5.371, 7.661, 21.988], [1.79, 5.978, 25.666], [3.541, 6.299, 23.85], [1.788, 3.539, 25.606], [7.041, 6.299, 23.858], [10.226, 2.939, 19.642], [3.535, 3.568, 23.656], [0.039, 4.828, 25.235], [6.705, 10.18, 19.796], [0.041, 8.819, 23.665], [7.144, 7.51, 20.009], [8.958, 6.581, 20.512], [3.538, 4.828, 25.237], [5.29, 2.164, 24.144], [5.228, 2.366, 21.941], [6.569, 4.878, 19.657], [7.043, 10.082, 25.249], [8.614, 4.946, 21.575], [1.79, 2.163, 24.137], [7.044, 9.068, 21.498], [1.795, 8.79, 25.614], [8.79, 3.54, 25.609], [0.036, 3.57, 23.652], [1.804, 6.867, 19.926], [2.686, 7.718, 16.776], [0.213, 9.34, 21.548], [1.872, 10.292, 22.089], [7.04, 3.573, 23.658], [7.042, 1.049, 23.859], [8.793, 8.791, 25.622], [5.244, 10.213, 21.783], [1.807, 3.049, 21.73], [7.04, 4.829, 25.242], [5.19, 6.421, 20.349], [3.463, 9.213, 21.623], [6.424, 6.885, 16.098], [8.796, 0.732, 25.67], [5.257, 1.04, 20.192], [0.358, 5.452, 20.473], [5.363, 4.981, 21.845], [3.662, 7.896, 20.047], [10.418, 7.908, 19.979], [3.55, 8.822, 23.663], [6.907, 2.413, 19.944], [8.793, 7.418, 24.151], [5.36, 1.64, 9.943], [8.018, 9.739, 16.697], [7.612, 6.28, 11.42], [3.907, 6.185, 15.715], [0.742, 5.175, 14.726], [6.672, 6.158, 13.631], [3.398, 0.124, 19.838], [1.962, 1.264, 17.837], [0.638, 0.011, 19.827], [5.518, 1.451, 18.073], [5.949, 8.992, 17.833], [9.777, 7.579, 17.2], [8.88, 0.985, 19.527], [4.21, 1.223, 15.695], [1.419, 7.95, 15.39], [0.598, 7.991, 12.492], [0.682, 0.158, 15.55], [3.207, 5.406, 20.464], [5.124, 4.087, 13.374], [4.807, 8.004, 14.14], [1.8, 3.574, 18.731]]}, "structure_after_r2SCAN": {"cell_angstrom": [10.5, 10.5, 31.0], "elements": "O O O O O Si O Si O O O O Si O Si O Si O Si O O O O Si O Si Si Si O Si O O O Si O Si Si O Si Si O O Si O O Si O Si O O O O O O O Si Si O O O O Si O O O O O O Si O O Si O Hf O O O O Hf Hf O O Hf O O Hf O O Hf O Hf O O O O O Hf O Hf O O O O O O O Hf O O O Hf Hf Hf O O Hf O Hf Hf O O O Hf Hf Hf O O O O O O Hf Hf Hf O O Hf O O O O O O Hf Rb O Sr O Rb O O O O O Sr Rb Sr Rb O Rb Rb O Sr Sr Sr", "tags": "000101110101011001100000000101101110000000101101110011000101111110111101122221211211221121212222121122221221211221121212221111222112111211111212111111111111111111111", "positions_angstrom": [[1.98, 3.914, 8.087], [7.871, 2.614, 8.204], [5.545, 5.747, 6.709], [5.344, 8.009, 10.572], [4.013, 0.08, 6.128], [7.379, 9.542, 15.172], [3.596, 6.194, 9.723], [10.135, 4.254, 11.404], [9.98, 6.447, 5.327], [8.868, 8.966, 11.395], [4.756, 4.007, 8.476], [3.028, 2.435, 12.876], [0.583, 4.335, 8.816], [7.071, 9.853, 9.683], [3.728, 7.551, 10.694], [0.914, 9.46, 9.066], [7.845, 2.907, 6.59], [9.626, 5.288, 12.465], [2.209, 10.287, 9.661], [8.814, 4.104, 6.068], [8.344, 1.584, 5.754], [6.611, 7.559, 8.386], [1.002, 4.284, 5.673], [5.262, 9.753, 6.745], [1.362, 9.98, 6.552], [8.335, 0.04, 6.276], [10.143, 5.045, 6.167], [1.353, -0.08, 18.733], [5.351, 8.254, 6.121], [6.844, 0.759, 13.56], [1.383, 9.038, 17.842], [2.798, 0.661, 8.38], [5.976, 10.009, 14.33], [7.21, 6.433, 14.996], [8.225, 0.245, 14.37], [9.176, 7.733, 5.965], [5.084, 4.227, 6.907], [10.095, 8.07, 7.262], [2.203, 3.553, 6.499], [0.196, 9.522, 7.617], [6.27, 3.27, 6.339], [4.989, 9.603, 8.332], [2.221, 2.5, 11.521], [9.394, 0.018, 7.532], [8.832, 1.062, 10.24], [4.172, 4.639, 9.95], [2.123, 1.965, 6.194], [4.679, 5.751, 16.604], [7.696, 8.025, 14.672], [5.368, 4.642, 11.014], [6.756, 10.362, 6.616], [8.835, 9.25, 5.348], [5.019, 4.156, 16.582], [8.382, 5.579, 15.554], [10.26, 2.956, 8.989], [2.582, 0.539, 6.781], [6.294, 7.138, 6.838], [3.052, 8.998, 10.194], [7.734, 7.048, 6.157], [6.198, 2.162, 13.78], [8.681, 3.668, 10.704], [8.097, 10.23, 10.917], [7.045, 0.421, 11.985], [3.307, 7.243, 12.169], [0.664, 3.028, 11.778], [10.331, 5.324, 7.77], [3.023, 3.54, 10.473], [0.505, 5.069, 10.239], [8.838, 2.499, 9.541], [2.087, 0.965, 10.79], [3.7, 4.014, 6.09], [6.003, 8.754, 9.292], [1.236, 6.12, 17.917], [1.118, 7.262, 24.045], [4.615, 0.579, 25.573], [-0.633, 0.892, 23.747], [4.614, 3.386, 25.511], [1.112, 7.555, 21.814], [8.118, 2.012, 24.04], [6.353, 3.541, 21.424], [8.174, 9.913, 21.364], [1.115, 0.579, 25.568], [3.032, 3.597, 21.487], [8.04, 2.294, 21.92], [4.619, 8.639, 25.519], [4.619, 7.263, 24.05], [4.257, 6.368, 18.036], [8.105, 7.473, 21.968], [2.868, 9.928, 25.144], [3.522, 2.872, 19.552], [-0.631, 9.93, 25.143], [3.722, 8.788, 16.152], [2.867, 0.893, 23.753], [8.118, 5.826, 25.57], [4.613, 5.825, 25.573], [6.372, 8.671, 23.568], [9.646, 3.465, 21.331], [-0.633, 6.145, 23.751], [5.132, 3.176, 18.394], [4.693, 7.5, 21.87], [1.116, 5.826, 25.566], [2.867, 6.146, 23.75], [1.114, 3.386, 25.506], [6.367, 6.147, 23.758], [9.541, 2.728, 19.557], [2.861, 3.416, 23.556], [-0.635, 4.675, 25.135], [6.046, 10.018, 19.727], [-0.633, 8.666, 23.565], [6.479, 7.342, 19.9], [8.282, 6.408, 20.405], [2.863, 4.676, 25.137], [4.616, 2.011, 24.044], [4.571, 2.198, 21.846], [5.878, 4.71, 19.567], [6.369, 9.929, 25.149], [7.945, 4.783, 21.462], [1.116, 2.011, 24.037], [6.382, 8.904, 21.41], [1.121, 8.637, 25.514], [8.116, 3.387, 25.509], [-0.638, 3.417, 23.552], [1.143, 6.634, 19.872], [2.233, 7.577, 16.709], [-0.452, 9.159, 21.43], [1.197, 10.122, 21.954], [6.365, 3.42, 23.558], [6.368, 0.897, 23.759], [8.119, 8.638, 25.522], [4.564, 10.051, 21.691], [1.138, 2.894, 21.608], [6.366, 4.676, 25.142], [4.51, 6.236, 20.267], [2.791, 9.044, 21.513], [5.984, 6.687, 16.126], [8.122, 0.58, 25.57], [4.586, 0.866, 20.104], [-0.308, 5.237, 20.345], [4.684, 4.817, 21.758], [2.971, 7.72, 19.915], [9.775, 7.703, 19.864], [2.876, 8.669, 23.563], [6.254, 2.239, 19.848], [8.119, 7.265, 24.05], [5.318, 1.644, 10.123], [7.443, 9.675, 16.739], [7.414, 6.057, 11.532], [3.49, 6.007, 15.526], [0.372, 4.972, 14.931], [6.364, 6.02, 13.657], [2.741, -0.048, 19.711], [1.324, 1.199, 17.744], [0.002, -0.227, 19.648], [4.886, 1.267, 17.968], [5.429, 8.771, 17.824], [9.373, 7.637, 17.137], [8.215, 0.779, 19.356], [3.742, 1.016, 15.586], [1.049, 7.734, 15.245], [0.52, 7.777, 12.477], [0.333, -0.034, 15.462], [2.552, 5.202, 20.349], [4.821, 4.032, 13.537], [4.49, 7.876, 14.125], [1.113, 3.404, 18.693]]}, "run_times": ["melt and quench of 2 cells with the learned potential PET-MAD, 64 runs (165 atoms): 2,137 to 5,387 s each on 4 vCPUs (AMD EPYC, Intel Xeon).", "r²SCAN relaxation, 121 runs (165 atoms): 129 to 1,321 s each on 16 vCPUs (AMD EPYC, Intel Xeon).", "HSE06 single point, 4 runs (165 atoms): 450 to 978 s each on 16 vCPUs (AMD EPYC, Intel Xeon)."]}